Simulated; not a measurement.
{"formula": "C7H8CuN4S2", "space_group": "P-1", "property": "band gap", "method": {"name": "HSE06, without phonons or spin–orbit coupling", "program": "dft", "known_error": "In our tests on 44 magnetic insulators of 3d metals, HSE06 missed the measured gap, mostly an edge of absorption, by 0.7 eV on average, and was usually too wide."}, "notes": ["Whether the gap is direct is judged in the zone of the magnetic cell, which is twice as large as the crystal's primitive cell and folds its bands.", "The remaining notes are on the crystal's structure and ground state.", "r²SCAN+rVV10 can choose the wrong magnetic order, or give one to a crystal that really has none."], "values": {"band_gap_eV": 2.24, "gap_type": "indirect", "least_direct_gap_eV": 2.29, "sizes_of_the_largest_moments_within_atomic_spheres_μB": {"Cu": 0.59}}, "structure": {"cell": {"a": 7.221, "b": 8.309, "c": 8.805, "alpha": 110.48, "beta": 91.15, "gamma": 106.84}, "sites": [["Cu", "2i", 0.0438, 0.3368, 0.0658], ["C", "2i", 0.1044, 0.2589, 0.714], ["C", "2i", 0.1897, 0.7807, 0.6854], ["C", "2i", 0.2096, 0.0091, 0.1185], ["C", "2i", 0.2527, -0.0179, 0.9543], ["C", "2i", 0.3289, 0.9024, 0.638], ["C", "2i", 0.392, 0.1119, 0.9154], ["C", "2i", 0.4311, 0.0708, 0.7552], ["N", "2i", 0.0329, 0.8886, 0.2869], ["N", "2i", 0.0826, 0.8738, 0.138], ["N", "2i", 0.1516, 0.819, 0.8388], ["N", "2i", 0.1684, 0.2529, 0.5718], ["H", "2i", 0.1191, 0.1342, 0.4718], ["H", "2i", 0.1061, 0.6483, 0.5973], ["H", "2i", 0.271, 0.36, 0.5628], ["H", "2i", 0.2786, 0.1373, 0.219], ["H", "2i", 0.3525, 0.862, 0.511], ["H", "2i", 0.4268, 0.5227, 0.2162], ["H", "2i", 0.469, 0.2413, 0.0109], ["H", "2i", 0.4593, 0.8295, 0.2763], ["S", "2i", 0.2074, 0.453, 0.8892], ["S", "2i", 0.2673, 0.4912, 0.2919]], "relaxed_in": "r²SCAN+rVV10", "starting_structure": "a measured one from the Crystallography Open Database"}, "ground_state": {"method": "r²SCAN+rVV10", "program": "dft", "energy_above_hull_meV_per_atom": 217, "band_gap_eV": 1.07, "magnetic_order": "antiferromagnetic"}, "run_times": {"this_property": ["HSE06 single point with band energies (88 atoms, 6 k-points, bands at 9 k-points, spin-polarised): 1.7 min on 32 vCPUs (AMD EPYC)."]}}